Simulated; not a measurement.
{"formula": "Au2Sb3", "space_group": "R-3m", "property": "electric field gradients and quadrupole couplings", "method": {"name": "r²SCAN+rVV10", "program": "dft", "known_error": "These runs use's own PAW data, which differ from the ground state's."}, "notes": ["The gradients are for atoms at rest. Vzz is the tensor's principal value of largest size. A coupling is the size of eQVzz/h, for the isotope's tabulated quadrupole moment Q (Stone, IAEA, INDC(NDS)-0833, 2021). A site's number counts its element's sites in the structure's order.", "Spin–orbit coupling is left out, which can move the gradients at and beside Au and Sb. In our tests it moved some heavy elements' by next to nothing, and Bi's in Bi₂Se₃ by over half."], "caution": "Some of these results are doubtful; see the notes after them.", "values": {"sites": {"Au1": {"Vzz_1e21_V_per_m2": 3.75, "asymmetry": 0.0, "Vzz_axis": "along c", "isotope": "197Au", "quadrupole_coupling_size_MHz": 49.7, "highest_NQR_line_MHz": 24.8}, "Au2": {"Vzz_1e21_V_per_m2": 5.62, "asymmetry": 0.0, "Vzz_axis": "along c", "isotope": "197Au", "quadrupole_coupling_size_MHz": 74.3, "highest_NQR_line_MHz": 37.1}, "Sb1": {"Vzz_1e21_V_per_m2": 3.8, "asymmetry": 0.0, "isotope": "121Sb", "quadrupole_coupling_size_MHz": 49.9, "highest_NQR_line_MHz": 15.0}, "Sb2": {"Vzz_1e21_V_per_m2": 3.55, "asymmetry": 0.0, "isotope": "121Sb", "quadrupole_coupling_size_MHz": 46.7, "highest_NQR_line_MHz": 14.0}, "Sb3": {"Vzz_1e21_V_per_m2": 1.99, "asymmetry": 0.0, "isotope": "121Sb", "quadrupole_coupling_size_MHz": 26.1, "highest_NQR_line_MHz": 7.83}}}, "structure": {"cell": {"a": 4.105, "c": 49.197}, "sites": [["Au", "6c", 0, 0, 0.0512], ["Au", "6c", 0, 0, 0.1519], ["Sb", "6c", 0, 0, 0.2524], ["Sb", "6c", 0, 0, 0.3546], ["Sb", "6c", 0, 0, 0.4572]], "relaxed_in": "r²SCAN+rVV10", "starting_structure": "a calculated one, made by putting other elements into a structure from the Materials Project or the Crystallography Open Database and relaxing it with the learned potential PET-OMat"}, "ground_state": {"method": "r²SCAN+rVV10", "program": "dft", "energy_above_hull_meV_per_atom": 35, "magnetic_order": "none"}, "notes_on_the_results": {"notes": ["At Au1, a coarser mesh of k-points changes the gradient by 5%.", "By Löwdin's projections in the DFT code, Au1's d orbitals hold 9.56 electrons, and dxy + dx²−y² − (dxz + dyz)/2 − dz² is −0.02, with z along the axis of Vzz; Au2's d orbitals hold 9.63 electrons, and dxy + dx²−y² − (dxz + dyz)/2 − dz² is −0.03, with z along the axis of Vzz. These counts move charge from anions to cations, so they compare only between sites with like neighbours, and to about 0.03 electron. A positive imbalance makes Vzz more positive, but uneven p orbitals, which aren't counted, often outweigh it.", "The gradient at Au1 and Au2 is less sure than the known error says. Those of linear gold(I) were 11 to 38% too small, and those of square-planar gold(III) up to 1.9 mm/s off, most of all where the measured one is near zero.", "At Sb1, Sb2 and Sb3, a coarser mesh of k-points may change the gradient by up to a quarter, or by 0.04 × 10²¹ V/m² where it is small."]}, "run_times": {"this_property": ["r²SCAN+rVV10 single point with electric field gradients (10 atoms, 1,600 k-points): 84 s on 4 vCPUs (Intel Xeon).", "r²SCAN+rVV10 single point with electric field gradients on a coarser k-mesh as a check (10 atoms, 1,024 k-points): 85 s on 4 vCPUs (Intel Xeon).", "r²SCAN+rVV10 single point (10 atoms, 361 k-points): 21 s on 4 vCPUs (AMD EPYC).", "Together these used 13 vCPU-minutes."]}}